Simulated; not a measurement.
{"formula": "Au", "space_group": "Fm-3m", "property": "relaxed structure and ground state", "method": {"name": "OFR2", "program": "VASP 6.6.1", "in_general": "The crystal is relaxed with density functional theory in VASP, a plane-wave PAW code, using OFR2, a meta-GGA functional that takes the density's Laplacian in place of the orbitals' kinetic energy, with spin. DFT starts from a learned potential's guess (PET-MAD or PET-OMat) where that lies near the starting structure, and from the starting structure too where the guess goes far. A few collinear magnetic orders are tried wherever a moment survives, and the relaxation keeps the starting symmetry unless such an order lowers it. All this is at 0 K, for perfectly ordered crystals, without zero-point energy, spin–orbit coupling, a Hubbard U or long-range dispersion forces. VASP gives the energies, forces and stresses, and our own optimiser moves the atoms and the cell, with the stress corrected for the finite cutoff. In our tests 14 of 17 magnets with up to four atoms gave a result, for 4 to 38 core-hours each, and most larger ones hadn't after three hours on 16 CPUs. Its stress missed its energy's slope by enough to move the volumes of elemental H, Mn and Fe by 4 to 5%, and its forces on Zr were noisy by up to 0.08 eV/Å. Two elements that it doesn't take here converged in it to energies that seem too low by over 0.1 eV per atom, and a compound could do the same."}, "structure": {"cell": {"a": 4.097}, "sites": [["Au", "4a", 0, 0, 0]], "relaxed_in": "OFR2", "starting_structure": "a measured one from the Crystallography Open Database", "before_relaxation": {"space_group": "Fm-3m", "cell": {"a": 4.072}, "sites": [["Au", "4a", 0, 0, 0]]}}, "values": {"volume_Å3_per_atom": 17.19, "density_g_per_cm3": 19.03, "formation_energy_eV_per_atom": 0.0, "band_gap_eV": 0.0, "magnetic_order": "none"}, "measured": ["Measured at 293 K: a = 4.072 Å (Suh et al., Journal of Materials Science, 1988; COD 9013035). The relaxed volume is 1.9% larger."], "notes_on_the_results": {"notes": ["Relaxed Au: space group Fm-3m, 1 atom in the primitive cell, 17.19 Å³ per atom, 19.03 g/cm³", "Neighbours: Au has 12 Au at 2.90 Å [cuboctahedron].", "Formation energy: 0.000 eV per atom, from fcc Au (space group Fm-3m).", "Magnetism: no moments. No lower state came from starting with parallel spins.", "Band gap (OFR2): none, so it is a metal. The density of states at the Fermi level, averaged over about 0.1 eV, is 0.28 per eV per atom."]}, "run_times": {"this_calculation": ["VASP, OFR2 single point, 3 runs (1 atom, light settings): from 24 s (13×13×13 k-mesh) to 32 s (13×13×13 k-mesh, spin-polarised) on 4 vCPUs (AMD EPYC), summing to 81 s.", "The learned potential PET-OMat, finite-difference Hessian to precondition DFT's relaxation, 2 runs (1 atom): 9 to 10 s each on 4 vCPUs (AMD EPYC).", "VASP, OFR2 relaxation, 2 runs (1 atom, 3 steps): 70 s (14×14×14 k-mesh) and 87 s (18×18×18 k-mesh) on 4 vCPUs (AMD EPYC).", "VASP, OFR2 single point with band energies (1 atom, 14×14×14 k-mesh, bands at 199 k-points): 51 s on 4 vCPUs (AMD EPYC).", "Together these used 21 vCPU-minutes."]}}